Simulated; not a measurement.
{"formula": "HfRh4", "space_group": "I4/m", "property": "plasma frequency and Fermi velocity", "method": {"name": "r²SCAN", "program": "The DFT code and BoltzTraP2 26.3.1", "known_error": "In our tests on 28 metals, its plasma frequencies missed the measured ones by 13% in the median and were mostly too high, most of all in the magnets Fe and FeSn, at 1.7 and 2.6 times the measured."}, "notes": ["BoltzTraP2 interpolated the bands from 1155 irreducible k-points. The sums over the Fermi surface are at 300 K, without spin–orbit coupling. The plasma frequency is Drude's, unscreened. All electrons are taken to have one mean free path λ, which isn't calculated. Correlations that make electrons heavier are left out."], "structure": {"cell": {"a": 6.144, "c": 3.943}, "sites": [["Hf", "2a", 0, 0, 0], ["Rh", "8h", 0.1928, 0.3997, 0]], "relaxed_in": "r²SCAN", "starting_structure": "a calculated one from the Alexandria database"}, "values": {"plasma_frequency_eV": 3.72, "rms_fermi_velocity_1e5_m_per_s": 3.31, "resistivity_times_mean_free_path_1e-16_ohm_m2": 12.9, "lowest_plasma_frequency_eV": 3.62, "highest_plasma_frequency_eV": 3.92, "resistivity_times_mean_free_path_along_best_axis_1e-16_ohm_m2": 11.5, "resistivity_times_mean_free_path_along_worst_axis_1e-16_ohm_m2": 13.7}, "ground_state": {"method": "r²SCAN", "program": "dft", "energy_above_hull_meV_per_atom": 97, "magnetic_order": "none"}, "notes_on_the_results": {"notes": ["The plasma frequency is 3.62 eV in the ab plane and 3.92 along c, with a root mean square of 3.72. On their own k-mesh, these sums have 0.72 states per eV and atom at the Fermi level.", "The resistivity times λ is 13.7 × 10⁻¹⁶ Ω m² in the ab plane and 11.5 along c, with a harmonic mean of 12.9."]}, "run_times": {"this_property": ["r²SCAN single point with band energies, 4 runs (5 atoms, 640 k-points): from 16 s (bands at 168 k-points) to 27 s (bands at 320 k-points) on 4 vCPUs (Intel Xeon), summing to 95 s.", "r²SCAN single point with band energies (5 atoms, 640 k-points, bands at 1,155 k-points): 15 s on 16 vCPUs (Intel Xeon).", "BoltzTraP2, band interpolation and Boltzmann transport, 3 runs (5 atoms): from 4 s (5 bands, 168 irreducible k-points) to 9 s (7 bands, 1,155 irreducible k-points) on 4 vCPUs (AMD EPYC), summing to 18 s.", "Together these used 12 vCPU-minutes."]}}